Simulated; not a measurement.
{"formula": "ZnGa4Al7", "space_group": "P-3m1", "property": "electric field gradients and quadrupole couplings", "method": {"name": "r²SCAN", "program": "dft", "known_error": "In our tests on 74 crystals, 83 quadrupole couplings of various elements lay typically 10% from the measured ones, and within 25% four times in five, though small ones can be far off."}, "notes": ["The gradients are for atoms at rest. Vzz is the tensor's principal value of largest size. A coupling is the size of eQVzz/h, for the isotope's tabulated quadrupole moment Q (Stone, IAEA, INDC(NDS)-0833, 2021). A site's number counts its element's sites in the structure's order."], "caution": "Some of these results are doubtful; see the notes after them.", "structure": {"cell": {"a": 2.856, "c": 27.479}, "sites": [["Zn", "1a", 0, 0, 0], ["Ga", "2d", "1/3", "2/3", 0.1637], ["Ga", "2d", "1/3", "2/3", 0.4154], ["Al", "1b", 0, 0, 0.5], ["Al", "2c", 0, 0, 0.2481], ["Al", "2d", "1/3", "2/3", 0.6691], ["Al", "2d", "1/3", "2/3", 0.9201]], "relaxed_in": "r²SCAN", "starting_structure": "a calculated one from the Alexandria database"}, "values": {"sites": {"Zn": {"Vzz_1e21_V_per_m2": -2.22, "asymmetry": 0.0, "isotope": "67Zn", "quadrupole_coupling_size_MHz": 6.56, "highest_NQR_line_MHz": 1.97}, "Ga1": {"Vzz_1e21_V_per_m2": -3.0, "asymmetry": 0.0, "isotope": "69Ga", "quadrupole_coupling_size_MHz": 12.4, "highest_NQR_line_MHz": 6.21}, "Ga2": {"Vzz_1e21_V_per_m2": -2.71, "asymmetry": 0.0, "isotope": "69Ga", "quadrupole_coupling_size_MHz": 11.2, "highest_NQR_line_MHz": 5.61}, "Al1": {"Vzz_1e21_V_per_m2": 0.78, "asymmetry": 0.0, "Vzz_axis": "along c", "isotope": "27Al", "quadrupole_coupling_size_MHz": 2.75, "highest_NQR_line_MHz": 0.826}, "Al2": {"Vzz_1e21_V_per_m2": 0.52, "asymmetry": 0.0, "Vzz_axis": "along c", "isotope": "27Al", "quadrupole_coupling_size_MHz": 1.84, "highest_NQR_line_MHz": 0.552}, "Al3": {"Vzz_1e21_V_per_m2": 0.43, "asymmetry": 0.0, "Vzz_axis": "along c", "isotope": "27Al", "quadrupole_coupling_size_MHz": 1.53, "highest_NQR_line_MHz": 0.459}, "Al4": {"Vzz_1e21_V_per_m2": 0.4, "asymmetry": 0.0, "Vzz_axis": "along c", "isotope": "27Al", "quadrupole_coupling_size_MHz": 1.43, "highest_NQR_line_MHz": 0.43}}}, "ground_state": {"method": "r²SCAN", "program": "dft", "energy_above_hull_meV_per_atom": 69, "magnetic_order": "none"}, "notes_on_the_results": {"notes": ["By Löwdin's projections, Al1's p orbital along the axis of Vzz holds 0.61 electrons, and the two across it 0.65 each on average; Al2's p orbital along the axis of Vzz holds 0.64 electrons, and the two across it 0.67 each on average; Al3's p orbital along the axis of Vzz holds 0.64 electrons, and the two across it 0.67 each on average. These counts move charge from anions to cations, so they compare only between sites with like neighbours, and to about 0.03 electron. In our tests an imbalance of under 0.2 electron followed the gradient poorly.", "At Zn, Ga1 and Ga2, a coarser mesh of k-points may change the gradient by up to a quarter, or by 0.04 × 10²¹ V/m² where it is small."]}, "run_times": {"this_property": ["r²SCAN single point with electric field gradients (12 atoms, 1,152 k-points): 11 s on 16 vCPUs (AMD EPYC).", "r²SCAN single point with electric field gradients (12 atoms, 576 k-points): 18 s on 4 vCPUs (AMD EPYC).", "r²SCAN single point (12 atoms, 576 k-points): 25 s on 4 vCPUs (AMD EPYC).", "Together these used 5.8 vCPU-minutes."]}}